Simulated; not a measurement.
{"formula": "LiAgNp2O2Te2", "space_group": "P-4m2", "property": "refractive index and optical absorption", "method": {"name": "r²SCAN by independent particles, moved to HSE06's gap, without excitons, local fields, phonons or spin–orbit coupling", "program": "dft", "known_error": "We have no test on magnets, and in our tests on 54 other crystals with direct gaps over 1.2 eV, it missed the refractive index measured below the gap by 3% on average."}, "notes": ["Spin–orbit coupling, which is left out, splits a partly filled f shell, and may change the gap and this spectrum markedly.", "The onsets share the error of HSE06's gap. We have no test on such magnets, and in our tests on four magnetic dioxides of actinides HSE06 missed the measured gap by 0.3 eV on average.", "The remaining notes are on the crystal's structure and ground state.", "A partly filled 5f shell has several states in r²SCAN, and a calculation can end in one that is up to 0.1 eV per atom above the lowest, with another gap and another ranking of the magnetic orders.", "The ground state's moments on neptunium are the spins alone, without the orbital moments that spin–orbit coupling brings. The real moments on neptunium, and their order, may be quite different, or they may vanish.", "r²SCAN puts the filled 5f levels of neptunium too high and the empty ones too low, so the real gap may be much wider than r²SCAN's.", "With spin–orbit coupling a gap in r²SCAN is usually too narrow, so it needn't be nearer the real one than the gap without.", "r²SCAN can choose the wrong magnetic order, or give one to a crystal that really has none."], "caution": "Some of these results are doubtful; see the notes after them.", "structure": {"cell": {"a": 4.138, "c": 9.802}, "sites": [["Li", "1a", 0, 0, 0], ["Ag", "1b", 0.5, 0.5, 0], ["Np", "2g", 0, 0.5, 0.3803], ["O", "1c", 0.5, 0.5, 0.5], ["O", "1d", 0, 0, 0.5], ["Te", "2g", 0, 0.5, 0.8046]], "relaxed_in": "r²SCAN", "starting_structure": "a calculated one from the Open Quantum Materials Database"}, "values": {"refractive_index_at_long_wavelengths": 2.68, "electronic_permittivity": 7.19, "refractive_index_at_589_nm": 2.95, "refractive_index_at_589_nm_by_polarisation": {"across c": 2.95, "along c": 2.96}, "birefringence_at_long_wavelengths": 0.039, "birefringence_at_589_nm": 0.076, "abbe_number": null, "onset_of_direct_absorption_at_1_per_μm_eV": 2.45, "onset_above_band_gap_eV": 0.08, "onset_of_direct_absorption_at_10_per_μm_eV": 2.67, "direct_absorption_at_589_nm_per_μm": 0, "efficiency_of_an_ideal_solar_cell_0.5_μm_thick_by_direct_absorption_percent": 12.6}, "ground_state": {"method": "r²SCAN", "program": "dft", "energy_above_hull_meV_per_atom": 13, "magnetic_order": "antiferromagnetic"}, "notes_on_the_results": {"notes": ["Every transition is moved up by 1.04 eV, which makes the least direct gap 2.45 eV, as in HSE06. The band gap in HSE06 is 2.38 eV, and without phonons nothing is absorbed between the two.", "The transition across r²SCAN's least direct gap is weak: its Kane energy 2|p|²/m is 0.02 eV, as a mean over polarisations (0.03 across c and 0.00 along c). The first transition at that point whose mean Kane energy is 1 eV or more lies 1.58 eV higher.", "Some polarisation reaches 1 per μm at 2.45 eV, and at 2.58 eV all of them do, a spread of 0.13 eV. By axis, it is first reached at 2.45 eV across c and 2.58 eV along c.", "Up to 9 eV, the mean ε₂, smoothed by 0.1 eV, has a peak of 12 at 5.4 eV.", "The mean index rises by 0.4132 from 656 to 486 nm, for an Abbe number of 4.7, which doesn't count, since the crystal absorbs at or near those wavelengths.", "Sunlight (AM1.5G) offers 7.8 mA/cm² above the band gap of 2.38 eV, of which a film 500 nm thick on a mirror, with no reflection at its front, absorbs 6.6 by direct transitions. With only the radiative loss of a perfect absorber with that gap, a film's efficiency would be 12.6%.", "In a magnet one shift for all transitions is crude, and those within an ion's own shell, which colour many such crystals, are missing. Its magnetic order, with its orbitals, has less symmetry than the given structure, and so adds to any difference between polarisations. Domains, or warmth, would average that part out. With Np, spin–orbit coupling could lower the edge by anything from almost nothing to about 1.2 eV, and no value from this spectrum is corrected for that. If p, d or f levels of Np and Te form a band edge, spin–orbit coupling mixes them, which can brighten a weak or forbidden transition, though not one that parity forbids, and can shrink the spread between polarisations. r²SCAN misplaces the f levels of Np, so the transitions from or to them are unreliable.", "The order of its spins splits polarisations that the given structure makes alike, so the spread of the onsets is unsure, and the birefringence may owe something to that order.", "The remaining notes are on the crystal's structure and ground state.", "The ground state's band edges weren't searched for again with spin–orbit coupling, so its gap with that may be too wide."]}, "run_times": {"this_property": ["HSE06 single point with band energies (32 atoms, 12 k-points, bands at 5 k-points, spin-polarised): 29 min on 32 vCPUs (Intel Xeon).", "PBEsol+U single point, with its SCF unconverged (32 atoms, 9 k-points, spin-polarised): 7.1 min on 4 vCPUs (Intel Xeon).", "PBEsol+U single point, with its SCF unconverged (32 atoms, 9 k-points, spin-polarised): 23 min on 16 vCPUs (Intel Xeon).", "PBEsol+U single point (32 atoms, 9 k-points, spin-polarised): 6.2 min on 16 vCPUs (AMD EPYC).", "PBEsol+U single point (32 atoms, 9 k-points, spin-polarised): 1.9 min on 4 vCPUs (Intel Xeon).", "PBEsol+U search for the lowest filling of the orbitals (32 atoms, 9 k-points, spin-polarised, light settings): 7.5 min on 16 vCPUs (AMD EPYC).", "HSE06 single point with band energies, with its SCF unconverged, 2 runs (32 atoms, 12 k-points, bands at 5 k-points, spin-polarised): 7.2 to 15 min each on 32 vCPUs (Intel Xeon).", "r²SCAN single point with independent-particle optics, 2 runs (32 atoms, 64 k-points, spin-polarised): 5.4 min (1 k-point for the optics, 141 empty bands) and 51 min (223 empty bands, k·p interpolation between the k-points) on 16 vCPUs (AMD EPYC).", "Together these used 52 vCPU-hours."]}}